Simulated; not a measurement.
{"formula": "SrAu4Sn12", "space_group": "Im-3", "property": "plasma frequency and Fermi velocity", "method": {"name": "r²SCAN", "program": "The DFT code and BoltzTraP2 26.3.1", "known_error": "In our tests on 28 metals, its plasma frequencies missed the measured ones by 13% in the median and were mostly too high, most of all in the magnets Fe and FeSn, at 1.7 and 2.6 times the measured."}, "notes": ["BoltzTraP2 interpolated the bands from 518 irreducible k-points. The sums over the Fermi surface are at 300 K, without spin–orbit coupling. The plasma frequency is Drude's, unscreened. All electrons are taken to have one mean free path λ, which isn't calculated. Correlations that make electrons heavier are left out.", "The remaining notes are on the crystal's structure and ground state.", "r²SCAN puts grey tin, the reference for Sn, about 0.1 eV per atom too far below white tin, the metal (against the real difference in Mehl et al., arXiv:2010.07168). So a metal's formation energy can be about 0.1 eV too high for each Sn atom, as our fit to measured intermetallics also finds, with a wide scatter. That changes its energy above the hull only where elemental Sn is a competing phase."], "values": {"plasma_frequency_eV": 2.97, "rms_fermi_velocity_1e5_m_per_s": 5.0, "resistivity_times_mean_free_path_1e-16_ohm_m2": 30.9}, "structure": {"cell": {"a": 9.643}, "sites": [["Sr", "2a", 0, 0, 0], ["Au", "8c", 0.25, 0.25, 0.25], ["Sn", "24g", 0, 0.1546, 0.3499]], "relaxed_in": "r²SCAN", "starting_structure": "a calculated one from the Alexandria database"}, "ground_state": {"method": "r²SCAN", "program": "dft", "energy_above_hull_meV_per_atom": 15, "magnetic_order": "none"}, "notes_on_the_results": {"notes": ["On their own k-mesh, these sums have 0.36 states per eV and atom at the Fermi level."]}, "run_times": {"this_property": ["r²SCAN single point with band energies, 9 runs (17 atoms, 5×5×5 k-mesh): from 15 s (bands at 18 k-points) to 2.1 min (bands at 320 k-points) on 16 vCPUs, summing to 7.2 min.", "BoltzTraP2, band interpolation and Boltzmann transport, 5 runs (17 atoms, 8 bands): from 4 s (18 irreducible k-points) to 6 s (518 irreducible k-points) on 4 vCPUs (AMD EPYC), summing to 22 s.", "Together these used 2.0 vCPU-hours."]}}